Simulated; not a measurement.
{"material": "amorphous SiO₂/largely crystalline HfO₂ with an oxide layer of 50% Ba and 50% La", "family": "dipole layers between amorphous silica and largely crystalline hafnia", "design": {"dopant": "Ba", "codopant": "La", "share": 50}, "added_cations_1e14_per_cm2": {"Ba": 3.63, "La": 3.63}, "method": "Learned potentials made this structure. NEP89 quenched the two films, and PET-MAD relaxed them, and then, with every mass set to 25 u, melted the middle of the stack at 5000 K, held it at 3200 K for 4.5 ps, cooled it to 1400 K in 9 ps and then to 100 K, and relaxed it. r²SCAN at 500 eV (PAW, Γ point, dipole correction) then relaxed it for up to 12 steps, towards 0.12 eV/Å. Atoms tagged 0 stayed where the potentials put them, and those tagged 2 moved as one body. The undoped stacks' and crystalline oxides' values were calculated beforehand in the DFT code, with the same PAW files. A threshold shift is the vacuum step of a blank, which is the same stack with a layer of HfO₂, less this stack's.", "check_against_measurements": "This method missed its check: for six elements, differences between mean shifts were 0.32 V off, where 0.25 was allowed and predicting no change gives 0.44. That supports a large change's direction, and not its size. The other quantities are unchecked. No measured shift was compared for Ba.", "limits": "There is no silicon channel, gate metal or fixed charge, and the layer was put at the interface by hand. The potentials have no explicit long-range electrostatics. PET-MAD's energies favour large dipoles more than r²SCAN's do, so it probably exaggerates differences between layers. The slab's free faces can set its gap. The melt's height is fixed by an assumed volume for each oxide, which the added thickness mostly repeats.", "note": "This is one small glass. Its step scatters from glass to glass by 0.6 to 1.2 V, depending on the layer, so only the mean of many is a prediction. A state's shares are as the DFT code divides it among the atoms, and another division would give other shares.", "zero_of_the_shifts": "The blank only adds HfO₂ to HfO₂, which should shift nothing, yet its vacuum step lies 0.26 ± 0.05 V from that of the stack with no layer, for an unknown cause. So the zero of these shifts is unsure by about that much, and those from the blank were mostly more negative than the measured ones.", "threshold_shift_of_all_cells_V": {"mean": -1.017, "standard_error": 0.071, "cells": 128, "mean_from_the_stack_with_no_layer": -0.752}, "r2SCAN": {"vacuum_step_hafnia_less_silica_eV": 0.576, "slab_gap_eV": 3.512, "highest_filled_state_shares": {"Si": 0.0, "O": 0.95, "Hf": 0.05, "Ba": 0.0, "La": 0.0}, "lowest_empty_state_shares": {"Si": 0.27, "O": 0.66, "Hf": 0.0, "Ba": 0.05, "La": 0.01}, "threshold_shift_V": -2.36, "largest_force_left_eV_per_angstrom": 0.66, "dopants": {"Ba": {"effective_coordination_number": 5.99, "oxygen_bond_angstrom": 2.692, "share_of_its_oxygens_on_Si": 0.73, "share_of_its_oxygens_on_Hf": 0.36}, "La": {"effective_coordination_number": 6.14, "oxygen_bond_angstrom": 2.471, "share_of_its_oxygens_on_Si": 0.52, "share_of_its_oxygens_on_Hf": 0.64}}, "Si_O_Si_bridges": 38, "oxygens_on_one_Si": 20, "O_O_bonds": 0}, "structure_from_the_learned_potentials": {"cell_angstrom": [10.5, 10.5, 30.0], "elements": "Si Si Si O O Si O Si O O O O O Si O Si O Si O O O Si O O Si O O O O O Si Si Si O Si Si O Si O O O O Si O Si O O O O O Si Si O O O Si Si O O O Si O O Si O O O O O O O O O O Hf O Hf Hf Hf O O Hf O O O O O O Hf Hf O Hf Hf O O Hf Hf O O Hf Hf Hf O O O Hf O Hf O Hf Hf O O O O O Hf O O Hf O O O O O O O O O O Hf O O O O O Hf O O Hf O O O Hf O Ba O La O O O O Ba La O La La O O O Ba Ba", "tags": "011111111000010101011101111100100011001111100111110000000001000010010111211122221121122112212122121221212111221211121122111121211211222121222221111111111111111111", "positions_angstrom": [[6.223, 4.49, 6.693], [6.441, 4.555, 9.772], [8.404, 2.438, 10.987], [6.911, 2.465, 16.989], [0.46, 5.383, 12.563], [1.224, 5.737, 11.179], [0.828, 4.818, 9.849], [0.821, 5.867, 14.133], [2.796, 5.546, 11.386], [4.187, 0.811, 6.042], [7.568, 8.087, 6.144], [6.368, 3.982, 8.221], [7.666, 4.291, 5.945], [5.689, 5.686, 14.223], [9.73, 7.758, 7.625], [5.701, 1.878, 16.071], [4.166, 2.169, 8.237], [5.491, 9.306, 18.678], [9.373, 4.705, 7.88], [9.61, 2.903, 9.916], [4.281, 10.004, 13.024], [3.443, 0.094, 11.86], [4.89, 8.663, 6.498], [0.394, 7.455, 14.387], [9.986, 8.125, 15.594], [0.056, 4.846, 15.148], [5.07, 5.416, 12.732], [6.696, 9.036, 10.692], [3.679, 10.112, 8.336], [10.27, 10.38, 7.353], [7.261, 10.239, 9.654], [9.988, 9.17, 8.367], [6.169, 7.696, 6.953], [6.127, 0.39, 8.518], [6.274, 7.524, 10.123], [4.381, 5.72, 11.328], [9.416, 6.224, 5.596], [9.2, 7.764, 6.09], [7.237, 3.525, 10.704], [7.061, 6.061, 10.134], [7.263, 5.344, 14.341], [0.072, 9.809, 11.278], [1.148, 8.834, 10.64], [8.571, 9.499, 9.044], [10.389, 3.931, 8.892], [4.835, 7.205, 10.792], [7.782, 0.987, 10.525], [8.973, 2.339, 12.459], [0.906, 7.264, 10.839], [8.506, 8.39, 15.067], [9.216, 4.729, 6.249], [3.746, 9.859, 6.716], [6.428, 7.874, 8.577], [5.076, 3.48, 6.088], [2.205, 9.547, 6.175], [0.645, 10.102, 6.02], [0.906, 2.618, 6.35], [0.977, 9.071, 8.987], [0.717, 1.18, 5.548], [4.89, 4.636, 10.23], [3.995, 2.358, 6.616], [5.842, 6.102, 6.655], [2.51, 2.918, 6.224], [4.596, 0.791, 8.999], [4.293, 0.834, 10.568], [0.59, 2.769, 7.97], [10.373, 3.712, 5.673], [2.626, 9.386, 11.017], [10.183, 8.895, 5.324], [6.123, 2.219, 14.56], [5.989, 8.465, 17.406], [4.856, 4.742, 15.258], [9.798, 4.594, 22.853], [2.387, 5.685, 14.372], [0.214, 5.003, 17.346], [3.547, 5.34, 19.015], [1.049, 0.459, 23.146], [6.298, 8.368, 24.243], [2.794, 3.121, 24.246], [6.298, 9.842, 22.854], [2.217, 4.221, 16.972], [8.597, 9.801, 19.685], [6.298, 1.869, 22.661], [0.969, 0.556, 20.991], [5.092, 8.204, 19.814], [4.546, 1.825, 24.618], [1.048, 1.83, 24.618], [4.559, 0.658, 20.991], [6.316, 1.589, 20.497], [9.798, 3.123, 24.246], [2.799, 9.844, 22.86], [9.669, 6.684, 20.43], [6.295, 3.12, 24.245], [9.497, 0.58, 18.519], [1.048, 7.078, 24.619], [9.801, 8.372, 24.247], [2.716, 0.307, 20.082], [2.798, 1.872, 22.66], [4.211, 10.33, 18.492], [4.548, 0.458, 23.145], [4.546, 5.706, 23.139], [0.144, 1.198, 16.964], [6.301, 7.118, 22.656], [4.538, 5.964, 21.112], [8.044, 1.825, 24.617], [1.121, 8.566, 18.055], [9.966, 7.093, 16.866], [3.591, 3.49, 18.471], [8.049, 7.075, 24.612], [1.047, 5.711, 23.143], [6.298, 6.668, 20.426], [1.044, 4.272, 24.672], [7.993, 2.835, 19.959], [1.9, 1.266, 15.726], [0.05, 2.987, 17.845], [4.546, 4.266, 24.667], [3.293, 0.128, 16.676], [2.498, 2.32, 19.555], [9.804, 1.874, 22.662], [2.799, 8.37, 24.245], [2.645, 8.811, 16.567], [6.644, 10.402, 19.17], [7.86, 7.938, 19.948], [1.066, 6.008, 21.003], [8.046, 4.267, 24.668], [8.015, 5.708, 21.084], [9.8, 9.844, 22.859], [8.114, 0.561, 21.089], [8.539, 4.652, 16.892], [6.297, 4.592, 22.853], [2.8, 6.735, 20.293], [10.208, 8.498, 19.547], [4.549, 7.073, 24.612], [2.797, 7.121, 22.659], [9.808, 7.124, 22.659], [1.709, 0.176, 18.168], [8.047, 5.706, 23.141], [2.406, 8.677, 19.758], [2.795, 4.594, 22.857], [8.048, 0.456, 23.146], [4.55, 9.515, 24.67], [8.046, 9.516, 24.671], [1.05, 9.52, 24.675], [7.402, 3.861, 18.388], [9.525, 1.476, 15.402], [0.35, 0.207, 13.634], [4.252, 2.439, 16.726], [10.312, 2.5, 20.298], [5.485, 2.981, 19.27], [1.509, 6.628, 18.314], [2.353, 1.224, 12.273], [5.611, 7.214, 14.763], [1.332, 1.278, 9.981], [2.941, 3.478, 14.896], [6.506, 5.638, 18.64], [7.405, 6.807, 16.492], [8.299, 3.308, 14.708], [0.114, 9.464, 16.291], [9.744, 5.171, 19.151], [5.246, 0.298, 16.027], [6.452, 9.703, 13.953], [3.785, 6.637, 16.658]]}, "structure_after_r2SCAN": {"cell_angstrom": [10.5, 10.5, 30.0], "elements": "Si Si Si O O Si O Si O O O O O Si O Si O Si O O O Si O O Si O O O O O Si Si Si O Si Si O Si O O O O Si O Si O O O O O Si Si O O O Si Si O O O Si O O Si O O O O O O O O O O Hf O Hf Hf Hf O O Hf O O O O O O Hf Hf O Hf Hf O O Hf Hf O O Hf Hf Hf O O O Hf O Hf O Hf Hf O O O O O Hf O O Hf O O O O O O O O O O Hf O O O O O Hf O O Hf O O O Hf O Ba O La O O O O Ba La O La La O O O Ba Ba", "tags": "011111111000010101011101111100100011001111100111110000000001000010010111211122221121122112212122121221212111221211121122111121211211222121222221111111111111111111", "positions_angstrom": [[6.223, 4.49, 6.693], [6.378, 4.579, 9.733], [8.262, 2.501, 10.907], [7.273, 1.582, 16.972], [0.556, 5.079, 12.44], [1.254, 5.746, 11.142], [0.842, 4.856, 9.806], [0.999, 5.172, 14.055], [2.831, 5.632, 11.375], [4.187, 0.811, 6.042], [7.568, 8.087, 6.144], [6.368, 3.982, 8.221], [7.666, 4.291, 5.945], [5.904, 5.002, 14.017], [9.73, 7.758, 7.625], [6.048, 1.051, 16.05], [4.166, 2.169, 8.237], [5.764, 8.375, 18.729], [9.373, 4.705, 7.88], [9.447, 3.049, 9.876], [4.456, 9.694, 12.931], [3.657, 0.011, 11.868], [4.89, 8.663, 6.498], [0.615, 6.735, 14.502], [10.066, 7.314, 15.666], [0.233, 4.076, 14.981], [5.207, 5.074, 12.538], [6.745, 9.024, 10.688], [3.679, 10.112, 8.336], [10.27, 10.38, 7.353], [7.256, 10.239, 9.631], [9.988, 9.17, 8.367], [6.169, 7.696, 6.953], [6.127, 0.39, 8.518], [6.312, 7.519, 10.129], [4.419, 5.681, 11.297], [9.416, 6.224, 5.596], [9.2, 7.764, 6.09], [7.022, 3.496, 10.72], [7.081, 6.045, 10.11], [7.447, 4.549, 14.138], [0.148, 9.8, 11.452], [1.172, 8.909, 10.626], [8.571, 9.499, 9.044], [10.389, 3.931, 8.892], [4.932, 7.202, 10.92], [7.776, 1.015, 10.452], [8.949, 2.381, 12.311], [0.942, 7.314, 10.959], [8.65, 7.695, 15.06], [9.216, 4.729, 6.249], [3.746, 9.859, 6.716], [6.428, 7.874, 8.577], [5.076, 3.48, 6.088], [2.205, 9.547, 6.175], [0.645, 10.102, 6.02], [0.906, 2.618, 6.35], [0.977, 9.071, 8.987], [0.717, 1.18, 5.548], [4.8, 4.753, 10.023], [3.995, 2.358, 6.616], [5.842, 6.102, 6.655], [2.51, 2.918, 6.224], [4.596, 0.791, 8.999], [4.41, 0.8, 10.596], [0.59, 2.769, 7.97], [10.373, 3.712, 5.673], [2.644, 9.441, 11.069], [10.183, 8.895, 5.324], [6.473, 1.362, 14.535], [6.106, 7.5, 17.439], [5.047, 3.986, 14.958], [10.195, 3.623, 22.773], [2.552, 4.886, 14.196], [0.427, 4.188, 17.199], [3.749, 4.602, 18.917], [1.446, -0.512, 23.066], [6.694, 7.396, 24.163], [3.19, 2.15, 24.165], [6.694, 8.87, 22.774], [2.47, 3.345, 16.905], [8.928, 8.894, 19.564], [6.694, 0.898, 22.58], [1.33, -0.38, 20.923], [5.411, 7.322, 19.933], [4.942, 0.853, 24.538], [1.444, 0.858, 24.538], [4.947, -0.254, 20.94], [6.675, 0.695, 20.418], [10.194, 2.152, 24.166], [3.196, 8.873, 22.78], [10.049, 5.78, 20.336], [6.691, 2.148, 24.165], [9.831, -0.289, 18.443], [1.444, 6.106, 24.539], [10.197, 7.401, 24.167], [3.091, -0.467, 20.058], [3.195, 0.9, 22.58], [4.522, 9.429, 18.525], [4.944, -0.514, 23.065], [4.942, 4.735, 23.059], [0.442, 0.348, 16.82], [6.697, 6.146, 22.576], [4.96, 4.949, 21.035], [8.44, 0.853, 24.536], [1.498, 7.799, 18.059], [9.854, 6.154, 16.766], [3.898, 2.721, 18.404], [8.445, 6.103, 24.532], [1.444, 4.74, 23.062], [6.698, 5.76, 20.377], [1.44, 3.3, 24.592], [8.316, 1.944, 19.922], [2.28, 0.436, 15.721], [0.251, 2.123, 17.67], [4.943, 3.294, 24.586], [3.671, -0.64, 16.713], [2.858, 1.513, 19.504], [10.2, 0.902, 22.582], [3.195, 7.399, 24.165], [2.948, 8.12, 16.361], [6.966, 9.462, 19.11], [8.235, 7.008, 19.838], [1.475, 5.155, 20.871], [8.442, 3.296, 24.588], [8.405, 4.782, 21.003], [10.197, 8.873, 22.778], [8.501, -0.37, 20.994], [8.756, 3.789, 16.783], [6.693, 3.62, 22.773], [3.284, 5.924, 20.371], [10.57, 7.612, 19.475], [4.946, 6.101, 24.532], [3.193, 6.15, 22.578], [10.205, 6.152, 22.579], [2.057, -0.602, 18.142], [8.443, 4.735, 23.061], [2.776, 7.783, 19.675], [3.191, 3.622, 22.777], [8.444, -0.515, 23.065], [4.946, 8.543, 24.59], [8.443, 8.545, 24.591], [1.446, 8.548, 24.595], [7.751, 3.01, 18.358], [10.065, 0.614, 15.102], [1.376, -1.158, 13.856], [4.617, 1.68, 16.667], [10.6, 1.522, 20.195], [5.789, 2.11, 19.223], [1.646, 5.846, 17.82], [2.744, 1.133, 12.641], [5.836, 6.49, 14.667], [0.84, 1.717, 11.222], [3.197, 2.626, 14.773], [6.793, 4.737, 18.59], [7.518, 5.928, 16.392], [8.576, 2.514, 14.726], [0.32, 8.576, 16.388], [10.039, 4.264, 19.044], [5.608, -0.527, 16.049], [6.664, 8.973, 13.838], [3.928, 5.823, 16.472]]}, "run_times": ["melt and quench of 2 cells with the learned potential PET-MAD, 64 runs (162 atoms): 1,986 to 5,332 s each on 4 vCPUs (AMD EPYC, Intel Xeon).", "r²SCAN relaxation, 128 runs (162 atoms): 138 to 1,000 s each on 16 vCPUs (AMD EPYC, Intel Xeon).", "HSE06 single point, 4 runs (162 atoms): 457 to 751 s each on 16 vCPUs (AMD EPYC)."]}